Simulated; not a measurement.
{"formula": "NiRhIr6", "space_group": "P4/mmm", "property": "magnetic moments under pressure", "method": {"name": "r²SCAN, from cells of slightly less and more volume with the shape and atoms relaxed, at 0 K", "program": "dft", "known_error": "In our tests of r²SCAN on three strongly magnetic metals, the net moment's fall with pressure was within 12% of the measured one in two of them, but three times too small in YFe₂, and in 29 crystals whose d ln m/d ln V was 1 or more, another meta-GGA found no magnetic order in half, and typically differed by a factor of two in the rest."}, "notes": ["The values leave out spin–orbit coupling.", "The remaining notes are on the crystal's structure and ground state.", "r²SCAN can give a metal moments that are too large, or that the real one lacks, and can choose the wrong order."], "structure": {"cell": {"a": 3.814, "c": 7.587}, "sites": [["Ni", "1a", 0, 0, 0], ["Rh", "1b", 0, 0, 0.5], ["Ir", "1c", 0.5, 0.5, 0], ["Ir", "1d", 0.5, 0.5, 0.5], ["Ir", "4i", 0, 0.5, 0.2477]], "relaxed_in": "r²SCAN", "starting_structure": "a calculated one from the Alexandria database"}, "values": {"log_moment_slope_with_log_volume": 2.98, "hydrostatic_bulk_modulus_GPa": 337}, "ground_state": {"method": "r²SCAN", "program": "dft", "energy_above_hull_meV_per_atom": 50, "magnetic_order": "antiferromagnetic"}, "notes_on_the_results": {"notes": ["With 2% less and more volume (steps of 0.02 in ln V), and the shape and atoms relaxed, in the same magnetic order, the pressure changes by +7.07 and −6.39 GPa, which is a bulk modulus of 337 GPa. Each 1% of volume changes a by 0.33% and c by 0.33%.", "The integral of the spin density's size, which is 0.31 μB per atom, changes by −5.98% when squeezed and by +5.95% when stretched, so d ln m/d ln V is 2.98."]}, "run_times": {"this_property": ["r²SCAN relaxation in a fixed cell, 5 runs (16 atoms, 392 k-points, spin-polarised): from 26 s to 45 s (both of those: 2 steps) on 16 vCPUs, summing to 2.9 min."]}}